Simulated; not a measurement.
{"reaction": "SnCl3(OCH2CF3) → SnCl3 + OCH2CF3", "what": "Loss of OCH2CF3 from trichloro(2,2,2-trifluoroethoxo)tin as a radical, in the gas", "ligands": {"OCH2CF3": "2,2,2-trifluoroethoxo"}, "about": "Each species is calculated as one uncharged molecule in vacuum, in its lowest form found, whatever its form in a real solid, liquid or vapour. Molecules are chosen to fill series, and some have never been made.", "series": ["Loss of OCH2CF3 from MCl3(OCH2CF3) as a radical, in the gas", "Loss of X from SnCl3X as a radical, in the gas"], "method": {"program": "The DFT code, in Gaussian basis sets, with all electrons and scalar relativity (X2C).", "structures": "Shapes, conformers and spins were searched with the learned potential OrbMol-v2. The lowest few of each spin were then relaxed in PBE0-D3(BJ), which also gave the harmonic vibrations. That used x2c-TZVPPall on C and H, and the energies' basis on other atoms.", "energies": "Single points on those structures, each with a search for lower electronic states, in x2c-TZVPPall (quadruple zeta from K on) with added diffuse functions, and with no counterpoise correction. Open shells are unrestricted, and so is a singlet where that lowers it. Each species has the spin that is lowest in ωB97M-V, which is the main method. ωB97M(2) is a double hybrid.", "CCSD(T)": "On restricted Hartree–Fock orbitals, in x2c-TZVPPall, plus MP2's change on going to x2c-QZVPPall with added diffuse functions. Hf to Hg instead have cc-pwCVTZ-PP and cc-pwCVQZ-PP, with core potentials. The valence is correlated, with any shells just under it, and the rest is frozen. It isn't extrapolated to a complete basis.", "thermal_terms": "An ideal gas at 1 bar, of rigid rotors with PBE0-D3(BJ)'s unscaled harmonic vibrations. The entropy of modes under about 100 cm⁻¹ is damped by Grimme's formula. Only one conformer counts, so entropies and free energies of floppy molecules are rough. All the methods share these terms, and the spin–orbit shift.", "charges_and_bond_orders": "Intrinsic charges and spin populations come from the DFT code's own form of intrinsic atomic orbitals, and bond orders are Wiberg–Mayer indices in similar orbitals.", "spin_orbit_coupling": "Its shift is that of self-consistent two-component PBE0, in a triple-zeta basis with spin–orbit core potentials on heavy atoms. A light degenerate radical has its first-order lowering instead, and a free F, Cl or Br atom has its hydride's shift plus that lowering (an atom's from the DFT code's built-in PBE atom)."}, "check_against_measurements": "This reaction counts as unchecked, as the check had too few cases like it. On 36 measured main-group bond enthalpies (nearly all to H, halogens or alkyls, and none of them to Ga or In), ωB97M-V is off by a mean of 10 kJ/mol (3.1%), and passes the marks that were set beforehand.", "check_of_the_search": "Of 139 random reactions that were searched again, with 2.5 times the effort and other random starts, 0 of 263 species and 2 of 32 saddles came out over 4 kJ/mol lower. The largest fall in a barrier was 41 kJ/mol (13%). The reaction enthalpies moved by a mean of 0.1 kJ/mol (0.04%). That leaves out 1 whose repeat hadn't ended.", "products_less_reactants": {"enthalpy_at_298_K_kJ_per_mol": {"ωB97M-V": 305.7, "PBE0-D3(BJ)": 284.6, "r²SCAN-D4": 281.8, "ωB97M(2)": 319.0, "CCSD(T)": 320.0}, "agreement": "The 5 values agree on its sign. They span 38 kJ/mol, or 13% of ωB97M-V's.", "its_parts_kJ_per_mol": {"ωB97M-V electronic energy": 318.6, "spin–orbit shift": -0.2, "PBE0-D3(BJ) zero-point energy": -13.0, "heating to 298 K": 0.4}, "PBE0-D3(BJ)_entropy_at_298_K_J_per_mol_K": 190, "ωB97M-V_Gibbs_energy_at_1_bar_kJ_per_mol": {"298 K": 249, "500 K": 207, "700 K": 166}, "D3(BJ)_dispersion's_part_of_PBE0's_value_kJ_per_mol": 12.8}, "the_broken_bond_in_PBE0-D3(BJ)": {"ligand": "OCH2CF3", "distances_Å": {"Sn–O": 1.948}, "bond_order": 0.7, "relaxed_force_constant_N_per_m": 323, "ligand's_intrinsic_charge_e": -0.45, "ligand's_Bader_charge_e": -0.62, "electronic_energy_to_part_the_unrelaxed_fragments_kJ_per_mol": 308, "their_relaxation_afterwards_kJ_per_mol": {"the rest": -6, "the ligand": -6}}, "ceilings_on_the_rate": {"method": "A rough ceiling, as no path was searched: the equilibrium constant, times the rate at which the two products would rejoin if every collision of hard spheres 5 Å across did so, and at most kT/h. A barrier to rejoining, a change of spin or the need to line up makes the real rate lower, perhaps by powers of ten. It's the forward rate alone, in the high-pressure limit, so a small molecule at a reactor's pressure can be far slower, and a surface far faster. The rates aren't checked against measurements, and an error of 10 kJ/mol changes one 8-fold at 300 °C. The methods share their entropies, whose error can be tenfold too, and isn't in the spread.", "200 °C": {"log10_of_the_rate_per_s": {"ωB97M-V": -13.8, "PBE0-D3(BJ)": -11.5, "r²SCAN-D4": -11.2, "ωB97M(2)": -15.3, "CCSD(T)": -15.4}, "spread_across_methods_in_powers_of_ten": 4.2, "in_ωB97M-V": {"set_by": "the products' parting", "ΔH_kJ_per_mol": 304, "log10_of_the_prefactor_of_exp(−ΔH/RT)_per_s": 19.7}}, "300 °C": {"log10_of_the_rate_per_s": {"ωB97M-V": -7.9, "PBE0-D3(BJ)": -6.0, "r²SCAN-D4": -5.7, "ωB97M(2)": -9.1, "CCSD(T)": -9.2}, "spread_across_methods_in_powers_of_ten": 3.5, "in_ωB97M-V": {"set_by": "the products' parting", "ΔH_kJ_per_mol": 303, "log10_of_the_prefactor_of_exp(−ΔH/RT)_per_s": 19.7}}, "400 °C": {"log10_of_the_rate_per_s": {"ωB97M-V": -3.7, "PBE0-D3(BJ)": -2.1, "r²SCAN-D4": -1.9, "ωB97M(2)": -4.8, "CCSD(T)": -4.8}, "spread_across_methods_in_powers_of_ten": 3.0, "in_ωB97M-V": {"set_by": "the products' parting", "ΔH_kJ_per_mol": 302, "log10_of_the_prefactor_of_exp(−ΔH/RT)_per_s": 19.7}}}, "species": [{"species": "SnCl3(OCH2CF3)", "name": "trichloro(2,2,2-trifluoroethoxo)tin", "formula": "C2H2Cl3F3OSn", "spin": "singlet", "starts_relaxed": {"by the learned potential": 24, "by DFT, until clearly higher": 2}, "in_PBE0-D3(BJ)": {"bonds_to_the_centre": [{"ligand": "Cl", "count": 3, "distances_Å": {"Sn–Cl": 2.286}, "bond_order": 0.86, "relaxed_force_constant_N_per_m": 252, "ligand's_intrinsic_charge_e": -0.32}, {"ligand": "OCH2CF3", "count": 1, "distances_Å": {"Sn–O": 1.948}, "bond_order": 0.7, "relaxed_force_constant_N_per_m": 323, "ligand's_intrinsic_charge_e": -0.45}], "angles_degrees": {"Cl–Sn–Cl": [109, 110, 112], "Cl–Sn–O": [105, 109, 112]}, "centre's_charge_e": {"intrinsic": 1.44, "Bader": 2.18}, "dipole_moment_D": 1.51, "highest_filled_level_eV": -9.3, "orbital_gap_eV": 6.35, "zero_point_energy_kJ_per_mol": 134.4, "entropy_at_298_K_J_per_mol_K": 480, "strongest_harmonic_infrared_bands_[cm⁻¹,km/mol]": [[404, 132], [1149, 180], [1186, 231], [1208, 253], [1326, 114]], "atoms_Å": "Sn 0.000 0.000 0.000; Cl 1.450 1.443 -1.020; Cl 0.711 -0.576 2.106; Cl -2.064 0.981 0.094; F 1.915 -2.618 -2.568; C 1.831 -2.796 -1.252; F 2.510 -1.790 -0.669; F 2.453 -3.937 -0.946; C 0.399 -2.825 -0.759; O -0.268 -1.630 -1.033; H -0.117 -3.631 -1.286; H 0.430 -3.072 0.308"}}, {"species": "SnCl3", "name": "tin trichloride", "formula": "Cl3Sn", "spin": "doublet", "⟨S²⟩_in_ωB97M-V": 0.755, "starts_relaxed": {"by the learned potential": 16, "by DFT, until clearly higher": 3}, "in_PBE0-D3(BJ)": {"bonds_to_the_centre": [{"ligand": "Cl", "count": 3, "distances_Å": {"Sn–Cl": 2.331}, "bond_order": 0.89, "relaxed_force_constant_N_per_m": 207, "ligand's_intrinsic_charge_e": -0.33}], "angles_degrees": {"Cl–Sn–Cl": [108]}, "centre's_charge_e": {"intrinsic": 1.0, "Bader": 1.58}, "centre's_intrinsic_spin_population": 0.59, "dipole_moment_D": 1.97, "highest_filled_level_eV": -7.72, "orbital_gap_eV": 2.65, "zero_point_energy_kJ_per_mol": 8.3, "entropy_at_298_K_J_per_mol_K": 348, "strongest_harmonic_infrared_bands_[cm⁻¹,km/mol]": [[118, 6], [345, 10], [366, 146]], "atoms_Å": "Sn 0.000 0.000 0.000; Cl -1.473 1.237 1.317; Cl 0.089 1.012 -2.099; Cl 2.119 0.175 0.958"}}, {"species": "OCH2CF3", "name": "2,2,2-trifluoroethoxyl radical", "formula": "C2H2F3O", "smiles": "[O]CC(F)(F)F", "spin": "doublet", "⟨S²⟩_in_ωB97M-V": 0.754}], "run_times": ["search over shapes, conformers and spins, with the learned potential OrbMol-v2, 3 runs (4 to 12 atoms): 23 to 74 s each on 4 vCPUs (AMD EPYC, Intel Xeon).", "PBE0-D3(BJ) relaxations and vibrations, in the DFT code (12 atoms): 371 s on 8 vCPUs (AMD EPYC).", "single points in four functionals, with PBE0's charges and bond orders, in the DFT code (12 atoms): 111 s on 8 vCPUs (AMD EPYC).", "PBE0-D3(BJ) relaxations and vibrations, in the DFT code, 2 runs (4 to 8 atoms): 200 to 277 s each on 4 vCPUs (AMD EPYC).", "single points in four functionals, with PBE0's charges and bond orders, in the DFT code, 2 runs (4 to 8 atoms): 46 to 88 s each on 4 vCPUs (AMD EPYC).", "PBE0 single points without and with spin–orbit coupling, in the DFT code (12 atoms): 19 s on 8 vCPUs (AMD EPYC).", "CCSD(T) in a triple-zeta basis, and MP2 in a quadruple-zeta one, in the DFT code (12 atoms): 432 s on 16 vCPUs (AMD EPYC).", "PBE0 single points without and with spin–orbit coupling, in the DFT code, 2 runs (4 to 8 atoms): 41 to 43 s each on 4 vCPUs (AMD EPYC).", "CCSD(T) in a triple-zeta basis, and MP2 in a quadruple-zeta one, in the DFT code, 2 runs (4 to 8 atoms): 57 to 290 s each on 8 vCPUs (AMD EPYC).", "PBE0-D3(BJ) single points of the two unrelaxed fragments, in the DFT code (4 atoms): 13 s on 4 vCPUs (AMD EPYC)."]}